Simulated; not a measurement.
{"formula": "Pd5Al2Ge", "space_group": "Pbam", "property": "plasma frequency and Fermi velocity", "method": {"name": "r²SCAN", "program": "The DFT code and BoltzTraP2 26.3.1", "known_error": "In our tests on 28 metals, its plasma frequencies missed the measured ones by 13% in the median and were mostly too high, most of all in the magnets Fe and FeSn, at 1.7 and 2.6 times the measured."}, "notes": ["BoltzTraP2 interpolated the bands from 2699 irreducible k-points. The sums over the Fermi surface are at 300 K, without spin–orbit coupling. The plasma frequency is Drude's, unscreened. All electrons are taken to have one mean free path λ, which isn't calculated. Correlations that make electrons heavier are left out."], "structure": {"cell": {"a": 5.458, "b": 10.436, "c": 4.089}, "sites": [["Pd", "2a", 0, 0, 0], ["Pd", "4g", 0.1154, 0.2723, 0], ["Pd", "4h", 0.1809, 0.6024, 0.5], ["Al", "4h", 0.1367, 0.851, 0.5], ["Ge", "2c", 0, 0.5, 0]], "relaxed_in": "r²SCAN", "starting_structure": "a calculated one from the Alexandria database"}, "values": {"plasma_frequency_eV": 4.38, "rms_fermi_velocity_1e5_m_per_s": 5.39, "resistivity_times_mean_free_path_1e-16_ohm_m2": 14.6, "lowest_plasma_frequency_eV": 3.89, "highest_plasma_frequency_eV": 5.08, "resistivity_times_mean_free_path_along_best_axis_1e-16_ohm_m2": 11.3, "resistivity_times_mean_free_path_along_worst_axis_1e-16_ohm_m2": 17.7}, "ground_state": {"method": "r²SCAN", "program": "dft", "energy_above_hull_meV_per_atom": 42, "magnetic_order": "none"}, "notes_on_the_results": {"notes": ["The plasma frequency is 5.08 eV along c, 4.09 along a and 3.89 along b, with a root mean square of 4.38. On their own k-mesh, these sums have 0.37 states per eV and atom at the Fermi level.", "The resistivity times λ is 11.3 × 10⁻¹⁶ Ω m² along c, 16.4 along a and 17.7 along b, with a harmonic mean of 14.6."]}, "run_times": {"this_property": ["r²SCAN single point with band energies, 13 runs (16 atoms, 192 k-points): from 14 s (bands at 64 k-points) to 36 s (bands at 675 k-points) on 16 vCPUs (AMD EPYC), summing to 5.8 min.", "BoltzTraP2, band interpolation and Boltzmann transport, 5 runs (16 atoms): from 4 s (8 bands, 64 irreducible k-points) to 41 s (10 bands, 2,699 irreducible k-points) on 4 vCPUs (AMD EPYC), summing to 67 s.", "Together these used 97 vCPU-minutes."]}}